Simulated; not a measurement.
{"formula": "Ti3Fe8Si", "space_group": "R3m", "property": "relaxed structure and formation energy", "method": {"name": "r²SCAN", "program": "dft", "known_error": "On magnetic metals in our tests, it missed measured formation enthalpies by 0.08 eV per atom and volumes by 2% on average. Its competing phases and elements may have used any of our builds. Put on one zero, their energies agreed within 0.13 meV per atom in nine of ten, but about one magnetic run in fifty ended in another state."}, "notes": ["A learned potential took the relaxation's first steps, and DFT finished it. No distortion of lower symmetry was looked for, except any that an order of spins or orbitals brings, so the crystal may be unstable against one.", "The hull is built from a list of measured and predicted phases of these elements, in the same method. Most of those were relaxed by a learned potential and then loosely by DFT, which in a few left the potential's cell as it was.", "In our tests the cohesive energies of 22 transition metals missed by 0.4 eV per atom on average, and a compound carries its elements' errors in proportion.", "The states at the Fermi level are averaged over about 0.1 eV.", "A label such as Ti1 counts that element's sites, in the structure's order.", "The formation energy is relative to ω-Ti (lower in r²SCAN than its usual form), ferromagnetic bcc Fe and diamond Si.", "Our list of phases has no other structure of this formula, so none was compared.", "r²SCAN puts the magnetic metals Cr, Fe and Co too low in energy beside many of their compounds, so one that has been made can seem unstable, most of all where that element is among its competing phases. In our tests, the formation energies of CoSb, Co₂P, Zr₂Co, HfCo₂, FeGe, FeSi and Cr₃Si lay about 0.1 to 0.2 eV per atom above measured ones, but those of Pt's alloys with Cr or Fe (CrPt₃, FePt, FePt₃ and Fe₃Pt) lay about as far below.", "r²SCAN can give a metal moments that are too large, or that the real one lacks, and can choose the wrong order."], "structure": {"cell": {"a": 4.789, "c": 23.46}, "sites": [["Ti", "3a", 0, 0, 0], ["Ti", "3a", 0, 0, 0.1277], ["Ti", "3a", 0, 0, 0.506], ["Fe", "3a", 0, 0, 0.3145], ["Fe", "3a", 0, 0, 0.8147], ["Fe", "9b", 0.1672, 0.8328, 0.3975], ["Fe", "9b", 0.1669, 0.8331, 0.8986], ["Si", "3a", 0, 0, 0.6285]], "relaxed_in": "r²SCAN", "before_relaxation": {"source": "a guess, made by putting other elements into a known structure and scaling its cell", "space_group": "R3m", "cell": {"a": 4.803, "c": 23.539}, "sites": [["Ti", "3a", 0, 0, 0], ["Ti", "3a", 0, 0, 0.1255], ["Ti", "3a", 0, 0, 0.5021], ["Fe", "3a", 0, 0, 0.3134], ["Fe", "3a", 0, 0, 0.8132], ["Fe", "9b", 0.1661, 0.8339, 0.3974], ["Fe", "9b", 0.1669, 0.8331, 0.8959], ["Si", "3a", 0, 0, 0.6271]]}}, "values": {"formation_energy_eV_per_atom": -0.171, "energy_above_hull_meV_per_atom": 126, "cohesive_energy_eV_per_atom": 4.84, "band_gap_eV": 0.0, "states_at_fermi_level_per_eV_per_atom": 0.56, "unenhanced_sommerfeld_coefficient_mJ_per_K2_per_mol_of_atoms": 1.32, "density_g_per_cm3": 6.61, "volume_Å3_per_atom": 12.94, "magnetic_order": "ferrimagnetic", "kind_of_order_is_decided_in_this_method": true, "net_moment_μB_per_formula_unit": 15.0, "dimensions_of_bonding": 3, "is_polar": true, "nearest_neighbours_Å": {"Fe–Fe": 2.38, "Ti–Fe": 2.75, "Fe–Si": 2.77}, "neighbours": {"Ti1": "12 Fe (3 at 2.75, 3 at 2.80 and 6 at 2.83 Å), 3 Si at 2.91 Å and 1 Ti at 3.00 Å", "Ti2": "12 Fe (6 at 2.81 and 6 at 2.82 Å) and 4 Ti (3 at 2.96 and 1 at 3.00 Å)", "Ti3": "12 Fe (6 at 2.77, 3 at 2.82 and 3 at 2.90 Å), 1 Si at 2.87 Å and 3 Ti at 2.96 Å", "Fe1": "6 Fe (3 at 2.38 and 3 at 2.39 Å), 3 Ti at 2.80 Å and 3 Si at 2.80 Å [icosahedron]", "Fe2": "6 Fe (3 at 2.40 and 3 at 2.41 Å) and 6 Ti (3 at 2.81 and 3 at 2.82 Å) [icosahedron]", "Fe3": "6 Fe (3 at 2.39 and 3 at 2.40 Å), 1 Si at 2.77 Å and 5 Ti (2 at 2.82, 2 at 2.83 and 1 at 2.90 Å) [icosahedron]", "Fe4": "6 Fe at 2.38 to 2.41 Å, 4 Ti (1 at 2.75, 2 at 2.77 and 1 at 2.81 Å) and 2 Si at 2.82 Å [icosahedron]", "Si": "12 Fe (3 at 2.77, 3 at 2.80 and 6 at 2.82 Å) and 4 Ti (1 at 2.87 and 3 at 2.91 Å)"}, "lowest_mixture_of_other_formulas": [{"formula": "Ti2Fe3Si", "space_group": "P6_3/mmc", "share_of_atoms": 0.5, "formation_energy_eV_per_atom": -0.485, "structure_is_by_analogy": true}, {"formula": "TiFe2", "space_group": "Fd-3m", "share_of_atoms": 0.25, "formation_energy_eV_per_atom": -0.218, "structure_is_by_analogy": true}, {"formula": "Fe", "share_of_atoms": 0.25}], "energy_above_that_mixture_meV_per_atom": 126}, "notes_on_the_results": {"notes": ["The TiFe₂ in the mixture lies 7 meV per atom below a measured form, which is in space group P6_3/mmc (COD 1539904)."]}, "run_times": {"relaxation_and_ground_state": ["The learned potential PET-OMat, first guess at the structure, which DFT may not use (12 atoms): 10 s on 4 vCPUs (AMD EPYC).", "r²SCAN single point (12 atoms, 64 k-points, spin-polarised): 39 s on 4 vCPUs (AMD EPYC).", "r²SCAN relaxation, 2 runs (12 atoms, 256 k-points, spin-polarised): 21 s (6 steps) and 1.7 min (7 steps) on 16 vCPUs (AMD EPYC).", "r²SCAN single point, 15 runs (12 atoms, 256 k-points, light settings): from 12 s to 64 s (spin-polarised) on 4 vCPUs (AMD EPYC), summing to 6.2 min.", "r²SCAN single point, 38 runs (spin-polarised): from 11 s (24 atoms, 128 k-points, light settings) to 44 s (12 atoms, 576 k-points) on 16 vCPUs, summing to 14 min.", "r²SCAN single point with band energies (12 atoms, 784 k-points, bands at 154 k-points, spin-polarised): 39 s on 16 vCPUs (AMD EPYC).", "Together these used 4.8 vCPU-hours."]}}